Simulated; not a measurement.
{"formula": "NaTl3Se2", "space_group": "C2/m", "property": "orbital make-up of the electronic states", "method": {"name": "r²SCAN+rVV10, with Löwdin's projections of the states", "program": "our DFT code", "known_error": "In our tests on 61 crystals, our DFT code and VASP agreed within 0.05 eV on a centre and 1 point on a share nine times in ten, but another choice of orbitals often changes a share by 10 to 60% of itself, and typically moves a centre by 0.1 eV, or by 0.3 for an early metal's d and 0.7 for a metal's p."}, "notes": ["Our DFT code projects the states on free atoms' orbitals, made orthogonal by Löwdin's method, and our own script averages over energy, so counts and shares are approximate.", "A shell's centre is the mean energy of the middle 80% of its filled states, over all its element's atoms, and its marks are the means around their 10% and 90% points. Its count includes its share of the bonds, so a formally empty shell has one too.", "Energies are from the valence-band top, and states are counted down to −17 eV. A shell may have gaps between its marks, so its centre is a mean and needn't be a level. Weight in a distant band can pull a mark far out, and the centre too.", "The shares of the highest filled and the lowest empty state are means over any states that are degenerate with them. Those within 0.3 eV can differ, since a flatter band nearby can outweigh that state.", "The rest of the states lies in shells that aren't named, such as most elements' outer s, or in no orbital, as between the atoms. Most metals' empty p shells aren't projected on, so their neighbours' counts and shares take in part of that weight.", "These states are calculated without spin–orbit coupling, which would split Se 4p and Tl 6p.", "The remaining notes are on the crystal's structure and ground state.", "Without spin–orbit coupling, a narrow gap in r²SCAN+rVV10 of a compound of Sb, Te, Hg or Tl can be too wide as well as too narrow.", "With spin–orbit coupling a gap in r²SCAN+rVV10 is usually too narrow, so it needn't be nearer the real one than the gap without."], "structure": {"cell": {"a": 16.88, "b": 4.349, "c": 12.061, "beta": 122.19}, "sites": [["Na", "4i", 0.0826, 0, 0.1625], ["Tl", "4i", 0.1474, 0, 0.5185], ["Tl", "4i", 0.2622, 0, 0.8637], ["Tl", "4i", 0.4418, 0, 0.264], ["Se", "4i", 0.115, 0, 0.9479], ["Se", "4i", 0.3579, 0, 0.6614]], "relaxed_in": "r²SCAN+rVV10", "starting_structure": "a calculated one from the Alexandria database"}, "values": {"filled_shells": {"Tl 6s": {"electrons_per_atom": 1.8, "centre_eV": -4.93, "lower_mark_eV": -6.5, "upper_mark_eV": -1.0}, "Tl 6p": {"electrons_per_atom": 1.1, "centre_eV": null, "lower_mark_eV": null, "upper_mark_eV": -1.0}, "Se 4p": {"electrons_per_atom": 4.7, "centre_eV": -1.92, "lower_mark_eV": -4.8, "upper_mark_eV": -0.8}}, "shares_within_0.3_eV_of_the_valence_band_top_percent": {"Se 4p": 62, "Tl 6s": 25, "Tl 6p": 11, "the rest": 2}, "shares_within_0.3_eV_of_the_conduction_band_bottom_percent": {"Tl 6p": 73, "Se 4p": 10, "Tl 6s": 4, "the rest": 13}, "shares_of_the_highest_filled_state_percent": {"Se 4p": 60, "Tl 6s": 28, "Tl 6p": 11, "the rest": 1}, "shares_of_the_lowest_empty_state_percent": {"Tl 6p": 74, "Se 4p": 9, "Tl 6s": 4, "the rest": 13}}, "ground_state": {"method": "r²SCAN+rVV10", "program": "our DFT code", "energy_above_hull_meV_per_atom": 30, "magnetic_order": "none"}, "notes_on_the_results": {"notes": ["Part of Tl 6p lies far down, among the s bands, which pull its lower mark down to −11.5 eV, and can pull its centre too, which comes out at −3.44 eV, so neither is given as a value."]}, "run_times": {"this_property": ["Our DFT code, r²SCAN+rVV10 single point with density of states (12 atoms, 6×6×6 k-mesh, 14×14×14 k-mesh for the density of states): 4.1 min on 16 vCPUs (Intel Xeon)."]}}